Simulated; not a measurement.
{"formula": "NaGe3P3", "space_group": "Pmc2_1", "property": "relaxed structure and ground state", "method": {"name": "r²SCANh", "program": "dft", "in_general": "The crystal is relaxed with density functional theory in a plane-wave PAW code, using r²SCANh, a hybrid of r²SCAN with a tenth of exact exchange, with spin. DFT starts from a learned potential's guess (PET-MAD or PET-OMat) where that lies near the starting structure, and from the starting structure too where the guess goes far. A few collinear magnetic orders are tried wherever a moment survives, and the relaxation keeps the starting symmetry unless such an order lowers it. All this is at 0 K, for perfectly ordered crystals, without zero-point energy, spin–orbit coupling, a Hubbard U or long-range dispersion forces. Here r²SCAN relaxes each crystal first and searches its magnetic orders. r²SCANh then relaxes it again on a coarser k-mesh, and its energy is corrected to the usual mesh by the change that r²SCAN shows between the two. That leaves an error of about 2 meV per atom in an insulator, and up to 20 in a metal. Where both functionals give a crystal no moments and a gap of over 0.15 eV, and r²SCAN shows that the coarser mesh displaces its structure, that is corrected in the same way."}, "values": {"volume_Å3_per_atom": 22.67, "density_g_per_cm3": 3.49, "formation_energy_eV_per_atom": -0.223, "band_gap_eV": 1.89, "least_direct_gap_eV": 2.17, "magnetic_order": "none"}, "structure": {"cell": {"a": 3.62, "b": 8.413, "c": 10.422}, "sites": [["Na", "2a", 0, 0.1343, 0], ["Ge", "2a", 0, 0.2053, 0.2854], ["Ge", "2a", 0, 0.503, 0.8505], ["Ge", "2b", 0.5, 0.3176, 0.585], ["P", "2a", 0, 0.2741, 0.7207], ["P", "2b", 0.5, 0.1296, 0.4227], ["P", "2b", 0.5, 0.4345, 0.9867]], "relaxed_in": "r²SCANh", "starting_structure": "a measured one from the Crystallography Open Database", "before_relaxation": {"space_group": "Pmc2_1", "cell": {"a": 3.628, "b": 8.407, "c": 10.332}, "sites": [["Na", "2a", 0, 0.13, 0], ["Ge", "2a", 0, 0.2058, 0.277], ["Ge", "2a", 0, 0.4969, 0.8549], ["Ge", "2b", 0.5, 0.3148, 0.588], ["P", "2a", 0, 0.2654, 0.7242], ["P", "2b", 0.5, 0.1288, 0.423], ["P", "2b", 0.5, 0.4323, 0.9948]]}}, "measured": ["Measured at 93 K: a = 3.628 Å, b = 8.407 Å and c = 10.332 Å (Feng et al., Dalton Transactions, 2011; COD 7017702). The relaxed volume is 0.7% larger. In the measured cell, the relaxed fractional coordinates put every atom within 0.11 Å of its measured place. One Ge atom's nearest Na in the measured crystal lies at 2.93 Å, and in the relaxed one those two lie 3.03 Å apart. One Ge atom's nearest Ge in the measured crystal lies at 2.63 Å, and in the relaxed one those two lie 2.55 Å apart. Either the calculation or the measurement may be at fault, since published coordinates are often much less sure than the cell."], "notes_on_the_results": {"notes": ["Relaxed NaGe₃P₃: space group Pmc2_1, 14 atoms in the primitive cell, 22.67 Å³ per atom, 3.49 g/cm³", "Neighbours: Na has 5 P (2 at 2.98, 2 at 3.11 and 1 at 3.14 Å) and 1 Ge at 3.03 Å. Ge1 has 2 P at 2.39 Å, 1 Ge at 2.55 Å and 1 Na at 3.03 Å. Ge2 has 3 P (1 at 2.35 and 2 at 2.37 Å) and 1 Ge at 2.55 Å [GeP₃, with angles of 98 and 100°]. Ge3 has 4 P (2 at 2.32 and 2 at 2.33 Å) [GeP₄ tetrahedron, angles 102 to 114°]. P1 has 3 Ge (2 at 2.33 and 1 at 2.35 Å) and 1 Na at 3.14 Å. P2 and P3 have 3 Ge at 2.32 to 2.39 Å and 2 Na at 2.98 to 3.11 Å. The shortest Na–Na distance is 3.62 Å.", "Formation energy: −0.223 eV per atom, from bcc Na (space group Im-3m), Ge (space group Fd-3m) and black P (space group Cmce; measured enthalpies usually start from red P or else from white P, which lies higher).", "Magnetism: no moments.", "r²SCAN had relaxed the crystal to 22.78 Å³ per atom.", "Band gap (r²SCANh): 1.89 eV, indirect, from a point near k = (0, 0, 0.42) to the zone-boundary point k = (0.5, 0, 0). The least direct gap is 2.17 eV, at a point near k = (0, 0, 0.42). On this structure r²SCAN's gap is 1.42 eV, from the zone-boundary point k = (0, 0.5, 0) to the zone-boundary point k = (0.5, 0, 0), and its least direct gap is 1.72 eV. Here k is in the reciprocal axes of the conventional cell."]}, "run_times": {"this_calculation": ["r²SCAN single point, 6 runs (14 atoms): from 13 s (32 k-points, spin-polarised) to 56 s (120 k-points) on 4 vCPUs (Intel Xeon), summing to 3.3 min.", "r²SCAN relaxation, 2 runs (14 atoms): 33 s (20 k-points, 6 steps) and 49 s (32 k-points, 7 steps) on 4 vCPUs (Intel Xeon).", "r²SCAN relaxation (14 atoms, 120 k-points, 7 steps): 32 s on 16 vCPUs (Intel Xeon).", "r²SCANh relaxation (14 atoms, 20 k-points, 5 steps): 56 s on 16 vCPUs (Intel Xeon).", "r²SCANh single point (14 atoms, 20 k-points): 27 s on 16 vCPUs (Intel Xeon).", "r²SCAN single point with band energies (14 atoms, 32 k-points, bands at 71 k-points): 11 s on 16 vCPUs (AMD EPYC).", "r²SCAN single point with band energies, 2 runs (14 atoms, 32 k-points): 16 s (bands at 7 k-points) and 24 s (bands at 27 k-points) on 4 vCPUs (Intel Xeon).", "r²SCANh single point with band energies (14 atoms, 48 k-points, bands at 3 k-points): 56 s on 16 vCPUs (AMD EPYC).", "Together these used 70 vCPU-minutes."]}}